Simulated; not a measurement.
{"formula": "MgCuP", "space_group": "Pnma", "property": "point defect", "of": {"defect": "Mg vacancy"}, "method": {"name": "r²SCAN supercell at one k-point, searched from several starting structures in PBEsol, corrected for its size, and set against HSE06's band edges", "program": "VASP 6.6.1, with our DFT code for the band edges and the permittivity, and pydefect 0.10.1 for the correction", "known_error": "This sort of defect wasn't checked systematically, but donors' levels deeper than 0.1 eV were 0.4 eV from measured ones on average, and anion vacancies' 0.6 eV; formation energies were 0.5 eV off for Schottky and Frenkel pairs, nearly all in halides, and a like calculation of neutral oxygen vacancies was 0.8 eV off."}, "notes": ["Charges from +2 to −2 were calculated, in a supercell of 48 atoms whose images lie 9.6 Å apart. There, at one mean-value k-point, away from Γ, VASP relaxed 18 defect structures with PBEsol, and then, with r²SCAN, the best at each charge that the defect held. A relaxation stops, often at its first step in the second functional, once it is predicted to gain under 4 meV more in the first or 8 meV in the second, and that gain is counted. One that runs out of steps may have up to 50 meV left. The size correction (after Kumagai and Oba) uses a static permittivity of 20 to 23 by axis.", "Aligned by the mean electrostatic potential, HSE06's valence-band top lies 0.41 eV below r²SCAN's, and its conduction-band bottom 0.12 eV below r²SCAN's, whose gap is 0.21 eV with the supercell's settings. Unless it is said below, a deep level stays put while those edges move, so its depth changes by that edge's shift.", "At a charge of 0 or above, the vacancy's holes can bond the anions around it in many ways. So further starting structures brought those anions together, or moved one towards the empty site. The most promising new structures, if any, were also relaxed in r²SCAN, and count where it finds them clearly lower. A still lower one isn't ruled out."], "caution": "The crystal's structure or ground state is in some doubt; see the notes after the results.", "values": {"host_band_gap_eV": 0.49, "stable_charges": [0, -1, -2], "transition_levels": [{"charges": "0/-1", "above_valence_band_eV": 0.01, "below_conduction_band_eV": 0.48, "kind": "shallow acceptor"}, {"charges": "-1/-2", "above_valence_band_eV": 0.05, "below_conduction_band_eV": 0.45, "kind": "shallow acceptor"}], "formation_energy_with_fermi_level_at_valence_band_top_eV": {"0": 0.88, "-1": 0.89, "-2": 0.94}, "formation_energy_with_fermi_level_in_mid_gap_eV": 0.44, "growth_for_these_energies": {"favours_the_defect": "most", "chemical_potentials_from_elements_at_0_K_eV": {"Mg": -1.24}, "in_equilibrium_with": ["solid Cu₂P from Alexandria", "solid CuP₂ from the Materials Project"]}, "opposite_growth": {"chemical_potentials_from_elements_at_0_K_eV": {"Mg": -1.05}, "in_equilibrium_with": ["elemental Cu", "solid Mg₃P₂ from the Materials Project"], "adds_to_formation_energy_eV": 0.19}}, "structure": {"cell": {"a": 6.494, "b": 3.824, "c": 7.089}, "sites": [["Mg", "4c", 0.0311, 0.25, 0.1802], ["Cu", "4c", 0.1253, 0.25, 0.5615], ["P", "4c", 0.2537, 0.25, 0.8785]], "relaxed_in": "r²SCAN", "starting_structure": "a calculated one from the Materials Project"}, "ground_state": {"method": "r²SCAN", "program": "our DFT code", "energy_above_hull_meV_per_atom": 0, "magnetic_order": "none"}, "notes_on_the_results": {"notes": ["The level (0/−1) is shallow: no deeper state of its hole was found by a search that began in PBEsol, and a hydrogen-like model with a calculated band mass of 0.4 free-electron masses binds it by roughly 0.012 eV. The level (−1/−2) is shallow: no deeper state of its hole was found by a search that began in PBEsol, and a hydrogen-like model with a calculated band mass of 0.4 free-electron masses binds it by roughly 0.046 eV.", "At a charge of −2, its 5 nearest P (at first 2.58 to 2.75 Å away) move by under 0.05 Å on average, and its 6 nearest Cu (at first 2.77 to 3.14 Å away) move about 0.05 Å inwards.", "With the Fermi level less than 0.03 eV below the conduction-band bottom its energy is below zero, so it would form until it had pushed the Fermi level back.", "The remaining notes are on the crystal's structure and ground state.", "In r²SCAN, a gap as narrow as this crystal's is often half the real one, or less."]}, "run_times": {"this_property": ["Our DFT code, r²SCAN single point (12 atoms, 54 k-points): 8 s on 4 vCPUs (AMD EPYC).", "Our DFT code, HSE06 single point with band energies (12 atoms, 108 k-points, bands at 3 k-points): 89 s on 16 vCPUs (AMD EPYC).", "Our DFT code, r²SCAN single point with band energies (12 atoms, 108 k-points, bands at 4 k-points): 9 s on 4 vCPUs (AMD EPYC).", "Our DFT code, r²SCAN DFPT Γ-point phonons, permittivity and Born charges with their ground state (12 atoms, 128 k-points, 432-point k-mesh for the density and further k-points of its own for the field's response): 1.9 min on 16 vCPUs (AMD EPYC).", "pydefect, finite-size charge corrections, 9 runs: 2 to 3 s each on 4 vCPUs (AMD EPYC), summing to 19 s.", "Its runs, timed or not, include those on the perfect crystal, and any on an element, but not those behind its hull of competing phases."]}}